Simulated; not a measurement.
{"formula": "FrTaB2O6", "space_group": "Pmn2_1", "property": "relaxed structure and formation energy", "method": {"name": "r²SCAN", "program": "dft", "known_error": "On oxides and halides in our tests, it missed measured formation enthalpies by 0.07 eV per atom and volumes by 1% on average."}, "notes": ["A learned potential took the relaxation's first steps, and DFT finished it. No distortion of lower symmetry was looked for, except any that an order of spins or orbitals brings, so the crystal may be unstable against one.", "The values with spin–orbit coupling rest on a further run, with no atom moved. All the others leave it out.", "The hull is built from a list of measured and predicted phases of these elements, in the same method. Most of those were relaxed by a learned potential and then loosely by DFT, which in a few left the potential's cell as it was.", "A label such as O1 counts that element's sites, in the structure's order.", "Our list of phases has no other structure of this formula, so none was compared.", "Nearly all the compounds of Fr from which the hull is built are copies of like elements' compounds, so a missing competing phase is likelier than usual.", "Francium has no stable isotope, so this crystal is radioactive.", "In a wide-gap oxide of Ti, V, Nb, Ta, Mo or W, the gap in r²SCAN is typically 0 to 15% below the measured edge of absorption, by our tests."], "structure": {"cell": {"a": 7.639, "b": 3.927, "c": 9.856}, "sites": [["Fr", "2a", 0, 0.0078, 0], ["Ta", "2a", 0, 0.4591, 0.3842], ["B", "4b", 0.162, 0.5028, 0.6736], ["O", "2a", 0, 0.5103, 0.7395], ["O", "2a", 0, 0.9822, 0.3807], ["O", "4b", 0.1737, 0.484, 0.5368], ["O", "4b", 0.1922, 0.4841, 0.2515]], "relaxed_in": "r²SCAN", "before_relaxation": {"source": "a guess, made by putting other elements into another crystal's structure, with its cell estimated from like compounds, by learned potentials and a fit to DFT's volumes", "space_group": "Pmn2_1", "cell": {"a": 7.633, "b": 3.973, "c": 9.879}, "sites": [["Fr", "2a", 0, 0.0061, 0], ["Ta", "2a", 0, 0.4314, 0.3774], ["B", "4b", 0.1628, 0.506, 0.6661], ["O", "2a", 0, 0.5191, 0.7327], ["O", "2a", 0, 0.9616, 0.3748], ["O", "4b", 0.1762, 0.4667, 0.5297], ["O", "4b", 0.1906, 0.4636, 0.2433]]}}, "values": {"formation_energy_eV_per_atom": -2.773, "energy_above_hull_meV_per_atom": 0, "band_gap_eV": 3.95, "gap_is_direct": false, "least_direct_gap_eV": 4.19, "density_g_per_cm3": 5.86, "volume_Å3_per_atom": 14.78, "magnetic_order": "none", "formation_energy_with_spin_orbit_eV_per_atom": -2.771, "band_gap_with_spin_orbit_eV": 3.9, "least_direct_gap_with_spin_orbit_eV": 4.12, "dimensions_of_bonding": 3, "is_polar": true, "nearest_neighbours_Å": {"B–O": 1.35, "Ta–O": 1.87, "Fr–O": 3.17}, "neighbours": {"Fr": "10 O at 3.17 to 3.54 Å [1 more O at 3.75 Å]", "Ta": "6 O at 1.87 to 2.05 Å [TaO₆ octahedron, angles 83 to 96°]", "B": "3 O (2 at 1.35 and 1 at 1.40 Å)", "O1": "2 B at 1.40 Å (125° apart) and 2 Fr at 3.23 and 3.24 Å", "O2": "2 Ta at 1.87 and 2.05 Å (178° apart)", "O3 and O4": "1 B at 1.35 Å, 1 Ta at 1.97 to 2.01 Å (B–O–Ta 135 to 173°) and 2 Fr at 3.17 to 3.54 Å"}, "shortest_distances_of_other_pairs_Å": {"Fr–B": 3.65, "Fr–Fr": 3.93, "Ta–Ta": 3.93}, "lowest_mixture_of_other_formulas": [{"formula": "FrB3O5", "space_group": "P2_12_12_1", "share_of_atoms": 0.514, "formation_energy_eV_per_atom": -2.575, "structure_is_by_analogy": true}, {"formula": "Fr3Ta5O14", "space_group": "Pbam", "share_of_atoms": 0.314, "formation_energy_eV_per_atom": -2.963, "structure_is_by_analogy": true}, {"formula": "TaBO4", "space_group": "I4_1/amd", "share_of_atoms": 0.171, "formation_energy_eV_per_atom": -2.931, "structure_is_from": "the Materials Project"}], "energy_above_that_mixture_meV_per_atom": -15}, "notes_on_the_results": {"notes": ["Through its 6 O, Ta shares corners with 2 Ta (Ta–O–Ta 178°) and 4 B. Through its 3 O, B shares corners with 2 Ta and 1 B (B–O–B 125°). That count leaves out Fr.", "The formation energy is relative to bcc Fr (a calculated form, as the solid has never been made), bcc Ta, α-rhombohedral B and O₂ molecules.", "The relaxed crystal is itself among the listed phases, one built by analogy with a form of CsTaB₂O₆.", "No moments survive from a start with parallel spins.", "The band gap is indirect, from the zone-boundary point k = (0, 0.5, 0) to Γ. The least direct gap lies at Γ. Here k is in the reciprocal axes of the conventional cell."]}, "run_times": {"relaxation_and_ground_state": ["The learned potential PET-MAD, first guess at the structure, which DFT may not use (20 atoms): 13 s on 4 vCPUs (AMD EPYC).", "r²SCAN single point, 3 runs (20 atoms): from 25 s (24 k-points) to 91 s (36 k-points, spin-polarised) on 4 vCPUs (Intel Xeon), summing to 3.2 min.", "r²SCAN relaxation (20 atoms, 36 k-points, 11 steps): 70 s on 16 vCPUs (Intel Xeon).", "r²SCAN single point with band energies (20 atoms, 36 k-points, bands at 68 k-points): 24 s on 16 vCPUs (Intel Xeon).", "r²SCAN single point with band energies (20 atoms, 36 k-points, bands at 19 k-points): 60 s on 4 vCPUs (Intel Xeon).", "r²SCAN+SOC single point with band energies (20 atoms, 24 k-points, bands at 12 k-points): 75 s on 16 vCPUs (Intel Xeon).", "Together these used 63 vCPU-minutes."]}}